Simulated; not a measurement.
{"formula": "Ge2TeS", "space_group": "P2_1/m", "property": "effective masses", "method": {"name": "r²SCAN without spin–orbit coupling or phonons, as the bare bands' conductivity masses, averaged over each edge's carriers at 300 K", "program": "The DFT code and BoltzTraP2 26.3.1", "known_error": "In our tests against HSE06 with spin–orbit coupling, r²SCAN's mean masses were 8% off for the electrons of 12 semiconductors and 13% off for the holes of nine, which were mostly too light."}, "notes": ["A carrier's mass is the harmonic mean over directions.", "The distance to the next band is the least at one k-point, among the states within 0.1 eV of the edge.", "Spin–orbit coupling on its heavy atoms can change the masses markedly.", "Coordinates of k are in the reciprocal axes of the conventional cell."], "caution": "The crystal's structure or ground state is in some doubt; see the notes after the results.", "structure": {"cell": {"a": 5.981, "b": 4.016, "c": 8.498, "beta": 98.33}, "sites": [["Ge", "2e", 0.226, 0.25, 0.4589], ["Ge", "2e", 0.2253, 0.25, 0.9159], ["Te", "2e", 0.7213, 0.25, 0.8564], ["S", "2e", 0.8316, 0.25, 0.3676]], "relaxed_in": "r²SCAN", "starting_structure": "a calculated one from the Alexandria database"}, "values": {"electron_mass_mₑ": 0.34, "electron_masses_by_direction_mₑ": {"at 10° from the normal to the bc plane": 0.14, "along b": 1.1, "at 10° from c": 1.5}, "electron_density_of_states_mass_mₑ": 0.6, "effective_density_of_conduction_states_at_300_K_per_cm3": 1.2e+19, "conduction_bottom_at": "zone-boundary point k = (0.5, 0, −0.5)", "distance_to_the_next_conduction_band_eV": 0.39, "hole_mass_mₑ": 0.18, "hole_masses_by_direction_mₑ": {"at 3° from the normal to the bc plane": 0.11, "along b": 0.18, "at 3° from c": 0.54}, "hole_density_of_states_mass_mₑ": 0.34, "effective_density_of_valence_states_at_300_K_per_cm3": 4.9e+18, "valence_top_at": "near k = (0.32, 0, 0.14)", "distance_to_the_next_valence_band_eV": 0.56}, "ground_state": {"method": "r²SCAN", "program": "dft", "energy_above_hull_meV_per_atom": 106, "magnetic_order": "none"}, "notes_on_the_results": {"notes": ["The interpolation failed our checks on a uniform k-mesh of 252 points, so these masses are from one of 720, with any finer points near the band edges.", "The remaining notes are on the crystal's structure and ground state.", "Without spin–orbit coupling, a narrow gap in r²SCAN of a compound of Sb, Te, Hg or Tl can be too wide as well as too narrow."]}, "run_times": {"this_property": ["r²SCAN single point with band energies, 3 runs (8 atoms, 120 k-points): from 6 s to 20 s (both of those: bands at 1 k-point) on 4 vCPUs, summing to 37 s.", "r²SCAN single point with band energies, 9 runs (8 atoms, 120 k-points): from 7 s (bands at 207 k-points) to 17 s (bands at 756 k-points) on 16 vCPUs (AMD EPYC), summing to 93 s.", "BoltzTraP2, band interpolation and Boltzmann transport (8 atoms, 6 bands, 586 irreducible k-points): 6 s on 4 vCPUs (Intel Xeon).", "BoltzTraP2, band interpolation and Boltzmann transport (8 atoms, 6 bands, 1,684 irreducible k-points): 26 s on 32 vCPUs (AMD EPYC).", "Together these used 42 vCPU-minutes."]}}